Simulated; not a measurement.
{"formula": "MgVO3", "space_group": "Cmcm", "property": "orbital make-up of the electronic states", "method": {"name": "r²SCAN+U (U = 1 eV on V), with Löwdin's projections of the states", "program": "our DFT code", "known_error": "In our tests on eleven compounds of Cr to Ni, VASP's U, which acts on other orbitals than our DFT code's, gave the d states 1 to 9 points more of the valence edge, in one made the lowest empty state another band's, and moved the d states' centre up by up to 0.4 eV and the anion's p down by up to 0.6 in the five where those were compared, while another choice of orbitals often changes a share by 10 to 60% of itself."}, "notes": ["Our DFT code projects the states on free atoms' orbitals, made orthogonal by Löwdin's method, and our own script averages over energy, so counts and shares are approximate.", "A shell's centre is the mean energy of the middle 80% of its filled states, over all its element's atoms, and its marks are the means around their 10% and 90% points. Its count includes its share of the bonds, so a formally empty shell has one too.", "What a shell has below the lowest energy that is counted, as in the 2s bands of N, O and F, is left out, so its count can be short.", "Energies are from the valence-band top, and states are counted down to −12 eV. A shell may have gaps between its marks, so its centre is a mean and needn't be a level. Weight in a distant band can pull a mark far out, and the centre too.", "The U lowers the filled states of the shell that it acts on and raises the empty ones, so these figures depend on its size.", "The shares of the highest filled and the lowest empty state are means over any states that are degenerate with them. Those within 0.3 eV can differ, since a flatter band nearby can outweigh that state.", "The rest of the states lies in shells that aren't named, such as most elements' outer s, or in no orbital, as between the atoms. Most metals' empty p shells aren't projected on, so their neighbours' counts and shares take in part of that weight.", "The remaining notes are on the crystal's structure and ground state.", "r²SCAN+U can choose the wrong magnetic order, or give one to a crystal that really has none.", "A U can give moments to a compound with one d electron that really has none, as it does the metal SrVO₃, and VO₂, whose ions really pair."], "caution": "The crystal's structure or ground state is in some doubt; see the notes after the results.", "structure": {"cell": {"a": 5.258, "b": 10.104, "c": 5.229}, "sites": [["Mg", "4c", 0, 0.0743, 0.25], ["V", "4c", 0, 0.4294, 0.25], ["O", "4c", 0, 0.2663, 0.25], ["O", "8e", 0.2623, 0, 0]], "relaxed_in": "r²SCAN+U (U = 1 eV on V)", "starting_structure": "a measured one from the Crystallography Open Database"}, "values": {"filled_shells": {"V 3d": {"electrons_per_atom": 3.0, "centre_eV": -3.44, "lower_mark_eV": -5.7, "upper_mark_eV": 0.0}, "O 2p": {"electrons_per_atom": 5.1, "centre_eV": -3.88, "lower_mark_eV": -5.6, "upper_mark_eV": -2.4}}, "shares_within_0.3_eV_of_the_valence_band_top_percent": {"V 3d": 81, "O 2p": 17, "the rest": 2}, "shares_within_0.3_eV_of_the_conduction_band_bottom_percent": {"V 3d": 69, "O 2p": 24, "the rest": 6}, "shares_of_the_highest_filled_state_percent": {"V 3d": 84, "O 2p": 14, "the rest": 2}, "shares_of_the_lowest_empty_state_percent": {"V 3d": 71, "O 2p": 19, "the rest": 9}}, "ground_state": {"method": "r²SCAN+U", "program": "our DFT code", "energy_above_hull_meV_per_atom": 0, "magnetic_order": "antiferromagnetic", "kind_of_order_is_decided_in_this_method": false}, "notes_on_the_results": {"notes": ["The remaining notes are on the crystal's structure and ground state.", "The crystal's relaxation began in space group Cmc2_1 with 10 atoms in the primitive cell, and ended within 0.03 Å of the higher symmetry of space group Cmcm.", "The magnetic order is undecided, since the lowest states are too close to rank with confidence.", "The gap depends on the order: in r²SCAN+U and on the same k-points, another state, with a net moment of 1.0 μB per formula unit, has a gap that is 0.14 eV narrower.", "The electrons with a U may settle in several states, and this is the lowest that a search found in this cell."]}, "run_times": {"this_property": ["Our DFT code, r²SCAN+U single point with density of states (20 atoms, 75 k-points, 660-point k-mesh for the density of states, spin-polarised): 71 s on 16 vCPUs (AMD EPYC)."]}}